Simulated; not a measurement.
{"formula": "GdPt", "space_group": "Pnma", "property": "relaxed structure and ground state", "method": {"name": "optB86b-vdW", "program": "VASP 6.6.1", "in_general": "The crystal is relaxed with density functional theory in VASP, a plane-wave PAW code, using optB86b-vdW, a nonlocal van der Waals functional, with spin. DFT starts from a learned potential's guess (PET-MAD or PET-OMat) where that lies near the starting structure, and from the starting structure too where the guess goes far. A few collinear magnetic orders are tried wherever a moment survives, and the relaxation keeps the starting symmetry unless such an order lowers it. All this is at 0 K, for perfectly ordered crystals, without zero-point energy, spin–orbit coupling or a Hubbard U. VASP gives the energies, forces and stresses, and our own optimiser moves the atoms and the cell, with the stress corrected for the finite cutoff."}, "caution": "Some of these results are doubtful; see the notes after them.", "values": {"volume_Å3_per_atom": 22.35, "density_g_per_cm3": 13.09, "formation_energy_eV_per_atom": -1.241, "band_gap_eV": 0.0, "magnetic_order": "ferromagnetic", "net_spin_moment_μB_per_formula_unit": 7.13, "largest_atomic_spin_moment_μB": 6.96}, "structure": {"cell": {"a": 7.102, "b": 4.497, "c": 5.599}, "sites": [["Gd", "4c", 0.1824, 0.25, 0.1428], ["Pt", "4c", 0.0443, 0.25, 0.6571]], "relaxed_in": "optB86b-vdW", "starting_structure": "a measured one from the Crystallography Open Database", "before_relaxation": {"space_group": "Pnma", "cell": {"a": 7.164, "b": 4.458, "c": 5.574}, "sites": [["Gd", "4c", 0.185, 0.25, 0.144], ["Pt", "4c", 0.04, 0.25, 0.653]]}}, "measured": ["Measured at an unlisted temperature: a = 7.164 Å, b = 4.458 Å and c = 5.574 Å (Acta Crystallographica 14, 946, 1961; COD 2310168). The relaxed volume is 0.5% larger. In the measured cell, the relaxed fractional coordinates put every atom within 0.04 Å of its measured place."], "notes_on_the_results": {"notes": ["Relaxed GdPt: space group Pnma, 8 atoms in the primitive cell, 22.35 Å³ per atom, 13.09 g/cm³", "Neighbours: Gd has 7 Pt at 2.89 to 3.07 Å and 8 Gd (4 at 3.72, 2 at 3.75 and 2 at 3.79 Å). Pt has 7 Gd at 2.89 to 3.07 Å and 2 Pt at 2.92 Å.", "Formation energy: −1.241 eV per atom, from hcp Gd (space group P6_3/mmc, antiferromagnetic in optB86b-vdW, unlike the real metal) and fcc Pt (space group Fm-3m).", "Magnetism: undecided, since the lowest states are too close to rank with confidence. One has opposed spins and no net moment, and the results here are for another, which is ferromagnetic, with a net moment of 7.13 μB per formula unit (μ₀M = 1.860 T). The moments within atomic spheres, whose radii are about 0.4 of each atom's shortest bond and so grow with it, are Gd 6.96 μB.", "This is the lowest state found from 13 collinear starts. On the structure relaxed from parallel spins, rougher runs with fewer k-points give the states these energies in meV per Gd, by the share of Gd–Gd pairs that are opposed: half at 3.72 Å, all at 3.75 Å and none at 5.60 Å, −1.2; half at 3.72 Å, all at 3.75 Å and all at 5.60 Å, −0.8; parallel, 0; half at 3.72 Å, half at 3.75 Å and none at 5.60 Å, +0.2; all at 3.72 Å, all at 3.75 Å and none at 5.60 Å, +1.7. With the full k-points, and relaxed only where that promised a gain, the best other state lies 0.4 meV per Gd higher. The list leaves out further states, from +1.3 up.", "Band gap (optB86b-vdW): none, so it is a metal. The density of states at the Fermi level, averaged over about 0.1 eV, is 0.64 per eV per atom. Its spin polarisation is 5%, in favour of the minority spin."]}, "run_times": {"this_calculation": ["VASP, optB86b-vdW single point, 11 runs (8 atoms, spin-polarised): from 64 s (24 k-points, light settings) to 8.9 min (240 k-points) on 16 vCPUs, summing to 37 min.", "VASP, optB86b-vdW single point, 9 runs (16 atoms, spin-polarised): from 3.6 min (72 k-points, light settings) to 9.4 min (120 k-points) on 32 vCPUs, summing to 53 min.", "The learned potential PET-OMat, finite-difference Hessian to precondition DFT's relaxation (8 atoms): 12 s on 4 vCPUs (AMD EPYC).", "VASP, optB86b-vdW relaxation (8 atoms, 120 k-points, spin-polarised, 4 steps): 10 min on 16 vCPUs (AMD EPYC).", "VASP, optB86b-vdW single point with band energies (8 atoms, 240 k-points, bands at 150 k-points, spin-polarised): 17 min on 16 vCPUs (Intel Xeon).", "Together these used 45 vCPU-hours."]}}